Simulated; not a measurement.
{"formula": "CsPbCuS2", "space_group": "P2/c", "property": "Bader charges", "method": {"name": "r²SCAN+rVV10, with Bader's analysis of the density", "program": "our DFT code", "known_error": "In our tests on over 100 crystals, our DFT code's and VASP's mean charges of an element differed by 0.01 e in the median, and by about 0.3 e at most, in perchlorates, where our DFT code's match a calculation with all the electrons."}, "notes": ["A Bader charge is not an oxidation state: in a salt it's usually smaller, and in an alloy it also counts how the atoms share the space.", "Our own script averages the atoms' charges, and gives any maximum of the density on a bond between two like atoms of a non-metal or metalloid to those atoms.", "The values leave out spin–orbit coupling.", "The remaining notes are on the crystal's structure and ground state.", "r²SCAN+rVV10 puts Cu's and Ag's filled d levels too high, so such a compound's gap is typically 0.6 to 1.1 eV too narrow, and can close.", "With spin–orbit coupling a gap in r²SCAN+rVV10 is usually too narrow, so it needn't be nearer the real one than the gap without."], "values": {"mean_charges_e": {"Cs": 0.81, "Pb": 0.9, "Cu": 0.33, "S": -1.02}, "mean_basin_volumes_Å3": {"Cs": 39.6, "Pb": 27.5, "Cu": 17.5, "S": 33.8}}, "structure": {"cell": {"a": 8.075, "b": 5.059, "c": 8.001, "beta": 110.31}, "sites": [["Cs", "2e", 0, 0.2591, 0.25], ["Pb", "2f", 0.5, 0.9111, 0.25], ["Cu", "2b", 0.5, 0.5, 0], ["S", "4g", 0.2862, 0.249, 0.9989]], "relaxed_in": "r²SCAN+rVV10", "starting_structure": "a calculated one from the Alexandria database"}, "ground_state": {"method": "r²SCAN+rVV10", "program": "our DFT code", "energy_above_hull_meV_per_atom": 59, "magnetic_order": "none"}, "run_times": {"this_property": ["Our DFT code, r²SCAN+rVV10 single point with Bader charges (10 atoms, 120 k-points): 73 s on 4 vCPUs (Intel Xeon)."]}}